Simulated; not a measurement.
{"formula": "TiMoB2", "space_group": "Amm2", "property": "Bader charges", "method": {"name": "r²SCAN, with Bader's analysis of the density", "program": "our DFT code", "known_error": "In our tests on over 100 crystals, our DFT code's and VASP's mean charges of an element differed by 0.01 e in the median, and by about 0.3 e at most, in perchlorates, where our DFT code's match a calculation with all the electrons."}, "notes": ["Sites are numbered by element in the order of the structure's list, and are given only where an element's atoms differ by 0.05 e or more.", "A Bader charge is not an oxidation state: in a salt it's usually smaller, and in an alloy it also counts how the atoms share the space.", "Our own script averages the atoms' charges, and gives any maximum of the density on a bond between two like atoms of a non-metal or metalloid to those atoms.", "Electrons between the atoms, as in an electride, count as an atom's unless the density has a maximum there."], "structure": {"cell": {"a": 3.075, "b": 3.167, "c": 8.426}, "sites": [["Ti", "2a", 0, 0, 0], ["Mo", "2b", 0.5, 0, 0.293], ["B", "2a", 0, 0, 0.7069], ["B", "2b", 0.5, 0, 0.5883]], "relaxed_in": "r²SCAN", "starting_structure": "a calculated one from the Materials Project"}, "values": {"mean_charges_e": {"Ti": 1.46, "Mo": 0.47, "B": -0.96}, "charges_of_unlike_sites_e": {"B1": -0.92, "B2": -1.01}, "mean_basin_volumes_Å3": {"Ti": 8.6, "Mo": 14.0, "B": 9.2}}, "ground_state": {"method": "r²SCAN", "program": "our DFT code", "energy_above_hull_meV_per_atom": 0, "magnetic_order": "none"}, "run_times": {"this_property": ["Our DFT code, r²SCAN single point with Bader charges (4 atoms, 5,400 k-points): 35 s on 4 vCPUs (AMD EPYC)."]}}